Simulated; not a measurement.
{"formula": "TbNiIn", "space_group": "P-62m", "property": "phonon spectrum", "method": {"name": "harmonic phonons by finite displacements in r²SCAN", "program": "Our DFT code for the forces and phonopy 4.13 for the interpolation, with our own scripts for the force constants and sums", "known_error": "In our tests on crystals that r²SCAN makes metals without moments, the entropy at 298 K was typically 2% from the measured one and at worst 13% too low (13 crystals), the highest optical frequency at Γ, without any longitudinal shift, typically 4% and at worst 14% (14), and the zone's boundary wasn't tested."}, "notes": ["The force constants are from frozen waves at 6 distinct wavevectors, on a superlattice that is at least 14 Å across.", "The electrons are smeared by 0.15 eV, which weakens any anomaly that comes from the Fermi surface.", "The sums over the modes are given whether or not the crystal survives to each temperature, and leave out anharmonicity, thermal expansion and the electrons' part.", "The sums also lack the part of the 4f electrons that are held in the core.", "The k-points can move a metal's low modes far: in our tests a denser mesh raised one by half in one metal, and made a large imaginary one real in another.", "An instability that the Fermi surface causes between the calculated wavevectors could be missed, as could a weak one to a uniform strain.", "The Debye temperature is that of a Debye spectrum with the same mean frequency, and can lie far from the usual one, which rests on the sound waves.", "The dispersion's lines are in the reciprocal axes of the conventional cell, and run from Γ up to the wave that doubles the primitive cell. A point with * is interpolated, which is least sure for the lowest branches, and can make a real mode imaginary.", "Our tests of these vibrations against measurement had no crystal with a partly filled 4f shell in the core.", "The remaining notes are on the crystal's structure and ground state.", "Tb is calculated as trivalent, with its 4f electrons held in the core, so their moment and levels are left out. Its PAW file is pslibrary's, regenerated with an added f projector that was set by agreement with VASP."], "caution": "The crystal's structure or ground state is in some doubt; see the notes after the results.", "structure": {"cell": {"a": 7.425, "c": 3.77}, "sites": [["Tb", "3f", 0.4119, 0, 0], ["Ni", "1a", 0, 0, 0], ["Ni", "2d", "1/3", "2/3", 0.5], ["In", "3g", 0.7472, 0, 0.5]], "relaxed_in": "r²SCAN", "starting_structure": "a calculated one from the Materials Project"}, "values": {"has_imaginary_modes": false, "highest_frequency_cm-1": 214, "optical_frequencies_at_gamma_cm-1": [76, 82, 82, 84, 88, 88, 103, 103, 119, 119, 123, 132, 132, 132, 137, 139, 139, 139, 146, 146, 160, 167, 167, 198], "frequencies_at_zone_boundary_cm-1": {"M": [45, 49, 59, 64, 65, 81, 82, 83, 96, 102, 109, 111, 121, 125, 126, 129, 132, 134, 135, 136, 138, 138, 148, 159, 171, 172, 198], "A": [46, 46, 78, 78, 82, 83, 83, 89, 100, 108, 108, 111, 111, 113, 123, 127, 127, 128, 130, 130, 137, 137, 154, 154, 169, 169, 212], "L": [50, 56, 65, 72, 78, 79, 87, 88, 90, 106, 108, 112, 118, 118, 121, 125, 129, 133, 136, 137, 142, 144, 144, 149, 164, 168, 214]}, "dispersion_cm-1": {"(ζ, 0, 0)": {"ζ = 0": [0, 0, 0, 76, 82, 82, 84, 88, 88, 103, 103, 119, 119, 123, 132, 132, 133, 137, 139, 139, 139, 146, 146, 160, 167, 167, 198], "ζ = 1/4*": [23, 32, 49, 67, 73, 81, 84, 85, 90, 102, 111, 113, 122, 126, 127, 128, 133, 135, 136, 136, 141, 142, 145, 160, 169, 170, 198], "ζ = 1/2": [45, 49, 59, 64, 65, 81, 82, 83, 96, 102, 109, 111, 121, 125, 126, 129, 132, 134, 135, 136, 138, 138, 148, 159, 171, 172, 198]}, "(ζ, ζ, 0)": {"ζ = 0": [0, 0, 0, 76, 82, 82, 84, 88, 88, 103, 103, 119, 119, 123, 132, 132, 133, 137, 139, 139, 139, 146, 146, 160, 167, 167, 198], "ζ = 1/3*": [53, 53, 55, 67, 70, 70, 85, 85, 94, 106, 106, 111, 117, 128, 128, 130, 130, 134, 134, 136, 138, 142, 142, 158, 172, 172, 198], "ζ = 1/2": [45, 49, 59, 64, 65, 81, 82, 83, 96, 102, 109, 111, 121, 125, 126, 129, 132, 134, 135, 136, 138, 138, 148, 159, 171, 172, 198]}, "(0, 0, ζ)": {"ζ = 0": [0, 0, 0, 76, 82, 82, 84, 88, 88, 103, 103, 119, 119, 123, 132, 132, 133, 137, 139, 139, 139, 146, 146, 160, 167, 167, 198], "ζ = 1/4": [49, 49, 68, 71, 71, 80, 81, 83, 83, 107, 107, 116, 118, 124, 124, 130, 132, 133, 133, 141, 141, 148, 148, 150, 168, 168, 207], "ζ = 1/2": [46, 46, 78, 78, 82, 83, 83, 89, 100, 108, 108, 111, 111, 113, 123, 127, 127, 128, 130, 130, 137, 137, 154, 154, 169, 169, 212]}}, "density_of_states": {"bin_width_cm-1": 20, "percent_of_modes": [0, 1, 7, 11, 13, 15, 27, 13, 7, 1, 3]}, "mean_frequency_cm-1": 116, "mean_frequency_by_element_cm-1": {"Tb": 94, "Ni": 136, "In": 117}, "debye_temperature_of_the_mean_frequency_K": 222, "widest_gap_cm-1": 26, "branch_groups": [{"branches": 26, "range_cm-1": [0, 172], "kinetic_energy_percent": {"Tb": 35, "In": 34, "Ni": 32}}, {"branches": 1, "range_cm-1": [198, 214], "kinetic_energy_percent": {"Ni": 72, "In": 27}}], "zero_point_energy_meV_per_atom": 21.5, "vibrational_free_energy_meV_per_atom": {"50 K": 21, "100 K": 15, "200 K": -11, "298 K": -49, "600 K": -209, "1000 K": -480}, "vibrational_entropy_J_per_K_mol_atoms": {"50 K": 5.8, "100 K": 16.8, "200 K": 32.0, "298 K": 41.5, "600 K": 58.7, "1000 K": 71.4}, "isochoric_heat_capacity_J_per_K_mol_atoms": {"50 K": 11.3, "100 K": 19.7, "200 K": 23.4, "298 K": 24.2, "600 K": 24.8, "1000 K": 24.9}, "isochoric_specific_heat_at_298_K_J_per_g_K": 0.219, "mean_on_site_force_constant_N_per_m": {"Tb": 92, "Ni": 67, "In": 103}, "rms_displacement_along_one_axis_at_298_K_Å": {"Tb": 0.091, "Ni": 0.099, "In": 0.09}, "rms_displacement_along_one_axis_at_0_K_Å": {"Tb": 0.036, "Ni": 0.048, "In": 0.038}, "rms_displacement_by_axis_at_298_K_Å": {"Tb": {"c": 0.086, "perpendicular to c": 0.093}, "Ni": {"c": 0.1, "perpendicular to c": 0.098}, "In": {"c": 0.096, "perpendicular to c": 0.087}}}, "ground_state": {"method": "r²SCAN", "program": "our DFT code", "energy_above_hull_meV_per_atom": 5, "magnetic_order_without_4f_moments": "none"}, "notes_on_the_results": {"notes": ["The zone's boundary is listed only where a wave doubles the cell. The softest mode there has 61% of its kinetic energy on Tb, 28% on In and 11% on Ni, and moves the atoms mostly perpendicular to c. Tb moves furthest.", "The remaining notes are on the crystal's structure and ground state.", "Learned potentials relaxed some other structures of this formula and put them higher, and DFT didn't calculate them, so one may still be lower."]}, "run_times": {"this_property": ["Our DFT code, r²SCAN single point (9 atoms, 768 k-points): 97 s on 4 vCPUs (Intel Xeon).", "Our DFT code, r²SCAN single point, 39 runs: from 79 s (9 atoms, 768 k-points) to 13 min (36 atoms, 192 k-points) on 16 vCPUs (Intel Xeon), summing to 3.3 h.", "phonopy, phonon spectrum and thermal properties from given force constants (9 atoms): 2 s on 4 vCPUs (Intel Xeon).", "phonopy, phonon density of states from given force constants (9 atoms): 1 s on 4 vCPUs (Intel Xeon).", "phonopy, phonon dispersion from given force constants (9 atoms): 2 s on 4 vCPUs (Intel Xeon).", "Together these used 53 vCPU-hours."]}}